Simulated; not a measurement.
{"formula": "Zr2N2S", "space_group": "P-3m1", "property": "elastic stiffness", "method": {"name": "r²SCAN, from the stresses under strains of about 1% with the atoms relaxed, at 0 K", "program": "dft", "known_error": "In our tests of r²SCAN on semiconductors and insulators without moments, the bulk modulus was typically 6% from the measured one (167 crystals), and the shear modulus 4%, mostly too high (57)."}, "notes": ["The constants are the independent ones, in Voigt's notation, with x along a and y in the plane of a and b.", "The first three moduli are a polycrystal's, as Hill's means of Reuss's and Voigt's bounds, and they give the sound speeds and the Debye temperature. The hydrostatic bulk modulus is a single crystal's, in the limit of zero pressure. The minimum conductivity is Cahill's estimate of what vibrations alone would carry in the same solid fully disordered, at high temperature, and isn't the crystal's.", "An elastically stable crystal can still have unstable vibrations.", "The remaining notes are on the crystal's structure and ground state.", "A real form can lie above another if it is made at high pressure or temperature. DFT can also misrank two forms, as r²SCAN puts rutile above anatase, and hcp Co above bcc."], "values": {"bulk_modulus_GPa": 168, "shear_modulus_GPa": 85.0, "young_modulus_GPa": 218, "poisson_ratio": 0.28, "elastically_stable": true, "elastic_constants_GPa": {"C11": 288, "C12": 139, "C13": 101, "C33": 266, "C44": 99.1, "C14": 20.8}, "density_g_per_cm3": 5.52, "hydrostatic_bulk_modulus_GPa": 168, "bulk_modulus_bounds_GPa": [168, 169], "shear_modulus_bounds_GPa": [82.1, 87.9], "universal_anisotropy_index": 0.36, "bulk_over_shear_modulus": 1.98, "young_moduli_along_x_y_z_GPa": [200, 200, 219], "linear_compressibilities_along_x_y_z_per_TPa": [1.77, 1.77, 2.42], "longitudinal_sound_speed_km_per_s": 7.15, "transverse_sound_speed_km_per_s": 3.92, "mean_sound_speed_km_per_s": 4.37, "debye_temperature_K": 533, "minimum_lattice_thermal_conductivity_W_per_m_K": 1.4}, "structure": {"cell": {"a": 3.618, "c": 6.439}, "sites": [["Zr", "2d", "1/3", "2/3", 0.296], ["N", "2d", "1/3", "2/3", 0.6342], ["S", "1a", 0, 0, 0]], "relaxed_in": "r²SCAN", "starting_structure": "a measured one from the Crystallography Open Database"}, "ground_state": {"method": "r²SCAN", "program": "dft", "energy_above_hull_meV_per_atom": 11, "magnetic_order": "none"}, "notes_on_the_results": {"notes": ["The remaining notes are on the crystal's structure and ground state.", "The crystal lies 11 meV per atom above another structure of this formula, a measured one (COD 4124514) in space group P6_3/mmc.", "At its size, the gap in r²SCAN is typically 20 to 40% too narrow, by our tests, and can be under half the real one."]}, "run_times": {"this_property": ["r²SCAN relaxation in a fixed cell for the elastic constants, 4 runs (5 atoms, 288 k-points, 4 steps): 7 to 16 s each on 4 vCPUs (AMD EPYC), summing to 50 s."]}}